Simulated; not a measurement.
{"formula": "La2Pd3AuSn2", "space_group": "P3m1", "property": "electric field gradients and quadrupole couplings", "method": {"name": "r²SCAN", "program": "our DFT code", "known_error": "These runs use's own PAW data, which differ from the ground state's."}, "notes": ["The gradients are for atoms at rest. Vzz is the tensor's principal value of largest size. A coupling is the size of eQVzz/h, for the isotope's tabulated quadrupole moment Q (Stone, IAEA, INDC(NDS)-0833, 2021). A site's number counts its element's sites in the structure's order.", "Spin–orbit coupling is left out, which can move the gradients at and beside Au and Sn. In our tests it moved some heavy elements' by next to nothing, and Bi's in Bi₂Se₃ by over half."], "caution": "Some of these results are doubtful; see the notes after them.", "values": {"sites": {"La1": {"Vzz_1e21_V_per_m2": -2.38, "asymmetry": 0.0, "isotope": "139La", "quadrupole_coupling_size_MHz": 11.9, "highest_NQR_line_MHz": 2.54}, "La2": {"Vzz_1e21_V_per_m2": -6.7, "asymmetry": 0.0, "isotope": "139La", "quadrupole_coupling_size_MHz": 33.4, "highest_NQR_line_MHz": 7.16}, "Pd1": {"Vzz_1e21_V_per_m2": 10.5, "asymmetry": 0.0, "isotope": "105Pd", "quadrupole_coupling_size_MHz": 168, "highest_NQR_line_MHz": 50.5}, "Pd2": {"Vzz_1e21_V_per_m2": 8.39, "asymmetry": 0.0, "isotope": "105Pd", "quadrupole_coupling_size_MHz": 134, "highest_NQR_line_MHz": 40.2}, "Pd3": {"Vzz_1e21_V_per_m2": 1.99, "asymmetry": 0.0, "isotope": "105Pd", "quadrupole_coupling_size_MHz": 31.8, "highest_NQR_line_MHz": 9.53}, "Au": {"Vzz_1e21_V_per_m2": -2.27, "asymmetry": 0.0, "Vzz_axis": "along c (along its bonds to La and Pd)", "isotope": "197Au", "quadrupole_coupling_size_MHz": 30.0, "highest_NQR_line_MHz": 15.0}, "Sn1": {"Vzz_1e21_V_per_m2": 15.0, "asymmetry": 0.0}, "Sn2": {"Vzz_1e21_V_per_m2": 6.13, "asymmetry": 0.0}}}, "structure": {"cell": {"a": 4.704, "c": 9.442}, "sites": [["La", "1a", 0, 0, 0], ["La", "1b", "1/3", "2/3", 0.4977], ["Pd", "1a", 0, 0, 0.3142], ["Pd", "1a", 0, 0, 0.6719], ["Pd", "1b", "1/3", "2/3", 0.1729], ["Au", "1b", "1/3", "2/3", 0.843], ["Sn", "1c", "2/3", "1/3", 0.255], ["Sn", "1c", "2/3", "1/3", 0.7223]], "relaxed_in": "r²SCAN", "starting_structure": "a calculated one from the Open Quantum Materials Database"}, "ground_state": {"method": "r²SCAN", "program": "our DFT code", "energy_above_hull_meV_per_atom": 44, "magnetic_order": "none"}, "notes_on_the_results": {"notes": ["At Au, a coarser mesh of k-points changes the gradient by 15%.", "By Löwdin's projections in our DFT code, Au's d orbitals hold 9.60 electrons, and dxy + dx²−y² − (dxz + dyz)/2 − dz² is −0.02, with z along the axis of Vzz. These counts move charge from anions to cations, so they compare only between sites with like neighbours, and to about 0.03 electron. A positive imbalance makes Vzz more positive, but uneven p orbitals, which aren't counted, often outweigh it.", "The gradient at Pd1, Pd2 and Pd3 is what is left of large parts that cancel. In our repeats of gradients over 0.3 × 10²¹ V/m² that passed our other checks, our DFT code's and VASP's sizes differed by over a quarter at 3 of 36 sites of Pd.", "The gradient at Au is less sure than the known error says. Those of linear gold(I) were 11 to 38% too small, and those of square-planar gold(III) up to 1.9 mm/s off, most of all where the measured one is near zero.", "At La1, La2, Pd1, Pd2, Pd3, Sn1 and Sn2, a coarser mesh of k-points may change the gradient by up to a quarter, or by 0.04 × 10²¹ V/m² where it is small."]}, "run_times": {"this_property": ["Our DFT code, r²SCAN single point with electric field gradients (8 atoms, 2,700 k-points): 1.8 min on 4 vCPUs (Intel Xeon).", "Our DFT code, r²SCAN single point with electric field gradients on a coarser k-mesh as a check (8 atoms, 1,125 k-points): 2.0 min on 4 vCPUs (Intel Xeon).", "Our DFT code, r²SCAN single point (8 atoms, 576 k-points): 47 s on 4 vCPUs (AMD EPYC).", "Together these used 18 vCPU-minutes."]}}